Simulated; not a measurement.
{"property": "XPS core-level shifts at a defect", "host": "silicon", "formula": "Si", "space_group": "Fd-3m", "defect": "Bi on a site of Si next to N on a site of Si", "symbol": "Bi_Si–N_Si(0)", "charge": 0, "series": ["Core-level shifts of N in silicon", "Core-level shifts of Bi in silicon", "Core-level shifts of the host's atoms around a guest on a site of Si next to N on a site of Si in silicon"], "method": "Every value is calculated by DFT, and not measured, in the plane-wave PAW program VASP 6.6.1. The cell has 216 sites, on a lattice from r²SCAN in our DFT code, with one mean-value k-point, a cutoff of 410 eV and the PAW files Bi_d, N and Si_GW. The start is the lowest state of this charge in an earlier search of many sites, shapes and spins, in r²SCAN and HSE06. Its relaxation is in the meta-GGA r²SCAN, as a closed shell. That state's bonds, charges and core levels are used to choose at most three atoms, within 5.5 Å of the defect. On that structure, r²SCAN, the screened hybrid HSE06 and the GGA PBEsol give each one's binding energy as the difference of two total energies (ΔSCF), without and with a whole core hole. Its electron leaves the cell, the valence electrons relax, and the atoms and the other core electrons are held. The hole has no spin, and there is no spin–orbit coupling. Such an energy holds a constant of the PAW file, so only its shift is given, from a reference in the same supercell. Our own code aligns each cell with the perfect one by its far atoms' core levels, and takes out the potential of a charged defect's images, as Kumagai and Oba's point charges (Phys. Rev. B 89, 195205) in the crystal's calculated static permittivity. The warm-ups start from neutral atoms' density, which in a charged cell draws a harmless warning from VASP's mixer (BRMIX).", "definitions": "A positive shift is to a higher binding energy. It's that between two peaks of one sample, with one Fermi level, in the limit of few defects. A defect that moves the Fermi level also moves all the peaks together, which isn't counted. A charged defect's own potential is counted, with no screening by free carriers or by a nearby defect of the other sign. The initial-state part is from the Kohn–Sham core level in the ground state, and the screening part is the rest, which is negative where the electrons screen the hole better than at the reference. The final state is the one that an SCF with a closed shell reached, and there are no satellites, widths or intensities. Few atoms lie beside a dilute defect, so a shift doesn't show that its peak could be seen. A small v is a vacancy.", "lab_check": "This method missed its lab check, whose mark was a mean miss of 25%. On 36 shifts of a host's atom with one or two known bonds changed, r²SCAN's mean miss was 0.63 eV, or 56% of the measured shifts' mean size (59% in HSE06 and 52% in PBEsol). Of the 34 that were measured at 0.3 eV or more, it gave 33 the right sign and 1 almost no shift, but it gave the smaller shift of Si–H in silicon the wrong sign. All are lines of O, C, Si, Ge or As, so no metal's line was checked, and none was measured at a lone defect in a bulk crystal. They are of the same bond at a surface, at an interface or in a film, where its strain, screening and charge differ. Our shift was too large in 13 of the 14 where our defect was charged (mostly O–H), and too small in 15 of the 22 where it was neutral. On 6 shifts between two forms of a guest, mostly in heavily doped or implanted samples, r²SCAN's mean miss was 2.55 eV (89%), with every sign right. Most of that miss is from two shifts in SiO₂ between forms of opposite charge, which it made about 2.5 times too large.", "known_error": "In our tests in r²SCAN, a cell about twice as large moved 35 shifts at 16 charged defects by a mean 0.02 eV (1.5% of their mean size) and at most 0.08, and 12 shifts at 6 neutral ones by a mean 0.04 eV (6%) and at most 0.15, at a deep defect in silicon. A cutoff of 600 eV with harder PAW files for the light elements moved 20 shifts by a mean 0.01 eV (0.7%). Like atoms' core levels in the perfect cells differ by up to 0.04 eV, and mostly by under 0.01, so a shift of under 0.1 eV means little. Searching 61 defects again, with three times the random moves, found a lower state at 7 of their 183 stable charges (4%).", "notes": ["With one k-point, atoms that should be alike beside a deep defect in silicon can differ in their places and shifts, and the most shifted of them is the one given. ", "Bi's PAW file holds its 5s and 5p shells frozen. It wasn't tested, but in our tests on gas molecules such files made W's and Pt's 4f shifts 31 and 4% larger than all-electron ΔSCF's in PySCF.", "In our tests on a few gas molecules, the frozen core of this PAW file for Si made Si 2p shifts about 10% larger than all-electron ΔSCF's in PySCF with bonds to F or Cl, and about 20% with bonds to O."], "lines": [{"line": "N 1s", "atom": "N1", "which": "the defect's own N", "neighbours_in_r²SCAN": "3 Si at 1.84 Å", "against": "the line of N_Si(-1) in the same crystal", "shift_eV": {"r²SCAN": 0.4, "HSE06": 0.4, "PBEsol": 0.37}, "agreement_between_methods": "The three methods agree on the sign. They span 0.03 eV, or 8% of their mean size.", "parts_in_r²SCAN_eV": {"initial_state": 0.39, "screening": 0.01}, "alignment_and_images_included_in_r²SCAN_eV": 0.25, "reference_sites_in_r²SCAN": [{"neighbours": "3 Si at 1.83 Å"}]}, {"line": "Bi 4f", "atom": "Bi2", "which": "the defect's own Bi", "neighbours_in_r²SCAN": "3 Si at 2.63 Å and 1 N at 2.97 Å", "against": "the line of Bi_Si(+1) in the same crystal", "shift_eV": {"r²SCAN": -1.01, "HSE06": -1.02, "PBEsol": -0.91}, "agreement_between_methods": "The three methods agree on the sign. They span 0.11 eV, or 11% of their mean size.", "parts_in_r²SCAN_eV": {"initial_state": -0.99, "screening": -0.02}, "alignment_and_images_included_in_r²SCAN_eV": -0.25, "reference_sites_in_r²SCAN": [{"neighbours": "4 Si at 2.62 Å"}]}, {"line": "Si 2p", "atom": "Si3", "which": "the Si whose bonds the defect changes most, or one of several such, which is on or near a site of its own, 1.8 Å from the nearest part of the defect", "neighbours_in_r²SCAN": "1 N at 1.84 Å and 3 Si at 2.34 to 2.44 Å", "against": "the line of Si in the perfect crystal", "shift_eV": {"r²SCAN": 0.95, "HSE06": 0.97, "PBEsol": 0.86}, "agreement_between_methods": "The three methods agree on the sign. They span 0.11 eV, or 12% of their mean size.", "parts_in_r²SCAN_eV": {"initial_state": 0.88, "screening": 0.07}, "alignment_and_images_included_in_r²SCAN_eV": 0.01, "reference_sites_in_r²SCAN": [{"neighbours": "4 Si at 2.36 Å"}]}], "structure_in_r²SCAN": {"shape": "One N lies 0.84 Å from a 4-fold site of Si, with 3 Si at 1.84 Å. One Bi lies on a 4-fold site of Si, with 3 Si at 2.63 Å and 1 N at 2.97 Å. Those two atoms are 2.97 Å apart.", "largest_force_eV_per_Å": 0.02, "triplet_above_the_closed_shell_at_this_structure_and_k_point_eV": 1.07, "nearest_and_most_shifted_atoms": {"columns": "atom, x, y and z (Å from the defect's middle), and initial-state shift (eV; Bi 4f, N 1s and Si 2p) from its own site in the perfect crystal, or for one of the defect's own atoms from its reference", "rows": ["N1 -0.855 -0.855 -0.865 +0.39", "Bi2 0.855 0.855 0.865 -0.99", "Si3 0.609 -1.643 -1.647 +0.88", "Si4 -1.643 0.609 -1.647 +0.88", "Si5 -1.639 -1.639 0.607 +0.88", "Si6 2.490 -0.406 2.487 -0.04", "Si7 -0.405 2.491 2.487 -0.04", "Si8 2.484 2.484 -0.409 -0.03", "Si9 -3.126 -0.429 -3.130 -0.12", "Si10 -0.429 -3.126 -3.130 -0.12", "Si11 -3.125 -3.125 -0.431 -0.12", "Si12 -0.368 2.203 -2.982 +0.16", "Si13 2.203 -0.368 -2.982 +0.16", "Si14 2.202 -2.975 -0.369 +0.18", "Si15 -2.975 2.202 -0.369 +0.18", "Si16 -2.975 -0.363 2.196 +0.18", "Si17 -0.363 -2.976 2.196 +0.18"]}, "references": {"Bi_Si(+1)": "One Bi lies on a 4-fold site of Si, with 4 Si at 2.62 Å.", "N_Si(-1)": "One N lies 0.76 Å from a 4-fold site of Si, with 3 Si at 1.83 Å."}, "primitive_cell_Å": ["0.0000 2.7221 -2.7221", "-2.7221 -2.7221 0.0000", "0.0000 2.7221 2.7221"], "supercell_matrix": [[-3, -6, -3], [-3, 0, 3], [-3, 0, -3]], "nearest_image_Å": 16.3}, "run_times": ["r²SCAN relaxation in VASP, with core levels and a triplet's single point, 3 runs (216 atoms): 1,048 to 2,285 s each on 16 vCPUs (AMD EPYC, Intel Xeon).", "r²SCAN relaxation of the perfect cell in VASP, with core levels and Bader charges (216 atoms): 645 s on 16 vCPUs (AMD EPYC).", "r²SCAN single point in VASP, and its Bader charges in critic2 (216 atoms): 600 s on 16 vCPUs (AMD EPYC).", "r²SCAN single points without a core hole and with each, in VASP, from a semilocal warm-up, 4 runs (216 atoms): 837 to 2,907 s each on 16 vCPUs (AMD EPYC).", "HSE06 single point without a core hole, in VASP, from a semilocal warm-up, 4 runs (216 atoms): 1,399 to 1,710 s each on 16 vCPUs (AMD EPYC).", "HSE06 single point with a core hole, in VASP, from a semilocal warm-up, 6 runs (216 atoms): 1,426 to 2,816 s each on 16 vCPUs (AMD EPYC, Intel Xeon).", "PBEsol single points without a core hole and with each, in VASP, from a semilocal warm-up, 4 runs (216 atoms): 415 to 797 s each on 16 vCPUs (AMD EPYC).", "PBEsol single point without a core hole, in VASP, from a semilocal warm-up (216 atoms): 205 s on 16 vCPUs (AMD EPYC)."]}